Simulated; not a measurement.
{"formula": "GaRuSbO6", "space_group": "P4_2nm", "property": "surface energy and band edges", "of": {"face": "(1 1 0)", "termination": "3 O, with Ga2Ru2Sb2O6 at 1.26 Å beneath it as cut"}, "method": {"name": "r²SCAN on a slab", "program": "dft", "known_error": "Magnets with a gap are untested, and on ten faces of other crystals ionisation energies were on average 0.8 eV too low in r²SCAN and 0.4 eV off in HSE06, and up to 1.7 and 1.1 too low."}, "notes": ["The slab was started in the crystal's magnetic order, and no other was tried at the face.", "The band edges are the crystal's own, and leave out the face's states in the gap.", "The moments are sizes, for each element's outermost atoms, however deep those lie. Each is within a sphere whose radius is about 0.4 of its atom's shortest bond, so a change in that bond at the face changes the value by that alone.", "The cut breaks 3.3 Ga–O (1.97 Å), 3.3 Ru–O (1.97 Å) and 3.3 Sb–O (1.99 Å) bonds per nm², for the two new faces together.", "The slab's atoms weren't shaken in DFT, so any distortion that orders the orbitals at the face may have been missed. In our tests with a U on six faces whose ions have a choice of orbitals, shaking lowered two surface energies, by 12 and 23%.", "The slab is bare and stoichiometric. A learned potential (PET-OMat) chose its cut and starting positions, from which r²SCAN relaxed it, with its middle held. A reconstruction may have been missed.", "The values leave out spin–orbit coupling.", "The remaining notes are on the crystal's structure and ground state.", "The magnetic orders were compared without spin–orbit coupling, which is strong on Ru, and can change which is lowest.", "r²SCAN can choose the wrong magnetic order, or give one to a crystal that really has none."], "caution": "The crystal's structure or ground state is in some doubt; see the notes after the results.", "structure": {"cell": {"a": 4.57, "c": 9.261}, "sites": [["Ga", "2a", 0, 0, 0], ["Ru", "2a", 0, 0, 0.3334], ["Sb", "2a", 0, 0, 0.6668], ["O", "4c", 0.1922, 0.1922, 0.1643], ["O", "4c", 0.1949, 0.1949, 0.4994], ["O", "4c", 0.1956, 0.1956, 0.8336]], "relaxed_in": "r²SCAN", "starting_structure": "a calculated one from the Alexandria database", "slab": {"atoms": 216, "thickness_A": 19.4, "surface_cell": {"a": 6.46, "b": 18.52, "gamma": 90.0}}}, "values": {"surface_energy_J_per_m2": 1.28, "ionisation_energy_eV": 6.53, "electron_affinity_eV": 5.71, "gap_at_face_eV": 0.22, "filled_surface_states_above_valence_top_eV": 0.45, "empty_surface_states_below_conduction_bottom_eV": 0.16, "tensile_surface_stress_averaged_over_directions_N_per_m": 1.3, "outer_atoms_move_out_from_slab_middle_A": {"O": 0.01}, "moment_within_spheres_of_topmost_atoms_μB": {"Ru": {"least": 0.63, "greatest": 1.28}}, "their_moment_within_spheres_in_the_crystal_μB": {"Ru": 1.14}}, "ground_state": {"method": "r²SCAN", "program": "dft", "energy_above_hull_meV_per_atom": 9, "magnetic_order": "antiferromagnetic"}, "notes_on_the_results": {"notes": ["HSE06 wasn't run on this slab, and so gives no band edges, but it gives the crystal a gap of 2.33 eV.", "Another cut of this face gives 1.53 J/m².", "The remaining notes are on the crystal's structure and ground state.", "Without a U, the gap in r²SCAN of a compound with moments on an open d shell can be several times too narrow."]}, "run_times": {"this_property": ["The learned potential PET-OMat, first guess at the structure, which DFT may not use (36 atoms): 14 s on 4 vCPUs (AMD EPYC).", "The learned potential PET-OMat, screening and relaxations of candidate slabs, 6 runs: from 10 s (at most 96 atoms) to 12 min (at most 200 atoms, 9 faces) on 16 vCPUs (AMD EPYC), summing to 22 min.", "r²SCAN relaxation in a fixed cell, 8 runs (spin-polarised, cell with vacuum): from 3.0 min (108 atoms, 9 k-points, 8 steps) to 9.8 min (180 atoms, 9 k-points, 6 steps) on 16 vCPUs (AMD EPYC), summing to 45 min.", "r²SCAN relaxation in a fixed cell, 3 runs (spin-polarised, cell with vacuum): from 4.1 min (216 atoms, 8 k-points, 8 steps) to 9.9 min (180 atoms, 16 k-points, 7 steps) on 32 vCPUs, summing to 18 min.", "r²SCAN single point, 17 runs (spin-polarised): from 27 s (36 atoms, 96 k-points) to 6.8 min (180 atoms, 12 k-points, cell with vacuum) on 16 vCPUs, summing to 63 min.", "r²SCAN single point, 2 runs (180 atoms, 36 k-points, spin-polarised, cell with vacuum): 19 to 28 min each on 32 vCPUs (Intel Xeon).", "r²SCAN single point with band energies, 5 runs (spin-polarised): from 16 s (36 atoms, 75 k-points, bands at 1 k-point) to 14 min (216 atoms, 10 k-points, bands at 10 k-points, cell with vacuum) on 16 vCPUs, summing to 45 min.", "r²SCAN single point with band energies (36 atoms, 32 k-points, bands at 1 k-point, spin-polarised): 33 s on 4 vCPUs (Intel Xeon).", "HSE06 single point with band energies (36 atoms, 32 k-points, bands at 4 k-points, spin-polarised): 68 s on 32 vCPUs (AMD EPYC).", "HSE06 single point, 2 runs (108 atoms, 4 k-points, spin-polarised, cell with vacuum): 8.9 to 10 min each on 16 vCPUs (AMD EPYC).", "HSE06 single point (108 atoms, 6 k-points, spin-polarised, cell with vacuum): 9.8 min on 32 vCPUs (Intel Xeon).", "Together these used 92 vCPU-hours.", "These runs were for 5 cuts of its faces together."]}}